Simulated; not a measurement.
{"formula": "LiIO3", "space_group": "Pna2_1", "property": "surface energy and band edges", "of": {"face": "(1 0 0)", "termination": "Li, with O at 0.54 Å beneath it as cut"}, "method": {"name": "r²SCAN on a slab, with HSE06 for the band edges that are marked so", "program": "dft", "known_error": "In our tests on ten faces, ionisation energies were on average 0.4 eV off in HSE06 and 0.8 in r²SCAN, and up to 1.1 and 1.7 too low (MgO), and seven faces' affinities 0.3 and 0.4 eV off on average, and up to 0.9 and 1.2; the surface energy is untested."}, "notes": ["The cut breaks 13.2 Li–O (2.02 to 2.07 Å) bonds per nm², for the two new faces together.", "The slab is bare and stoichiometric. A learned potential (PET-OMat) chose its cut and starting positions, from which r²SCAN relaxed it, with its middle held. A reconstruction may have been missed.", "The values leave out spin–orbit coupling.", "The remaining notes are on the crystal's structure and ground state.", "The gap in r²SCAN is typically 20 to 30% too narrow, by our tests."], "structure": {"cell": {"a": 9.383, "b": 5.813, "c": 5.224}, "sites": [["Li", "4a", 0.0182, 0.0813, 0], ["I", "4a", 0.1808, 0.5727, 0.0411], ["O", "4a", 0.0763, 0.3515, 0.1978], ["O", "4a", 0.1225, 0.8249, 0.2139], ["O", "4a", 0.1522, 0.0274, 0.7043]], "relaxed_in": "r²SCAN", "starting_structure": "a calculated one from the Materials Project", "slab": {"atoms": 60, "thickness_A": 28.1, "surface_cell": {"a": 5.22, "b": 5.81, "gamma": 90.0}}}, "values": {"surface_energy_J_per_m2": 0.38, "ionisation_energy_eV": 6.76, "electron_affinity_eV": 2.5, "ionisation_energy_hse06_eV": 7.51, "electron_affinity_hse06_eV": 2.23, "gap_at_face_eV": 4.26, "tensile_surface_stress_averaged_over_directions_N_per_m": -0.7, "outer_atoms_move_out_from_slab_middle_A": {"Li": -0.4}}, "ground_state": {"method": "r²SCAN", "program": "dft", "energy_above_hull_meV_per_atom": 0, "magnetic_order": "none"}, "run_times": {"this_property": ["The learned potential PET-OMat, first guess at the structure, which DFT may not use (20 atoms): 13 s on 4 vCPUs (AMD EPYC).", "The learned potential PET-OMat, screening and relaxations of candidate slabs, 4 runs (at most 128 atoms): from 89 s (1 face) to 12 min (13 faces) on 16 vCPUs, summing to 18 min.", "r²SCAN relaxation in a fixed cell, 8 runs (cell with vacuum): from 22 s (40 atoms, 8 k-points, 6 steps) to 2.1 min (100 atoms, 8 k-points, 8 steps) on 16 vCPUs (AMD EPYC), summing to 6.9 min.", "r²SCAN single point, 10 runs (cell with vacuum): from 14 s (60 atoms, 6 k-points) to 38 s (100 atoms, 8 k-points) on 16 vCPUs (AMD EPYC), summing to 3.7 min.", "r²SCAN single point, 5 runs: from 16 s (20 atoms, 48 k-points) to 31 s (40 atoms, 6 k-points, cell with vacuum) on 4 vCPUs (AMD EPYC), summing to 1.9 min.", "r²SCAN single point with band energies, 4 runs (cell with vacuum): from 48 s (60 atoms, 12 k-points, bands at 22 k-points) to 92 s (100 atoms, 8 k-points, bands at 18 k-points) on 16 vCPUs (AMD EPYC), summing to 4.8 min.", "r²SCAN single point with band energies, 2 runs (20 atoms, bands at 1 k-point): 9 s (18 k-points) and 11 s (24 k-points) on 4 vCPUs (AMD EPYC).", "HSE06 single point with band energies (20 atoms, 18 k-points, bands at 3 k-points): 13 s on 16 vCPUs (AMD EPYC).", "HSE06 single point, 4 runs (cell with vacuum): from 48 s (40 atoms, 9 k-points) to 1.8 min (60 atoms, 6 k-points) on 16 vCPUs (AMD EPYC), summing to 5.4 min.", "Together these used 11 vCPU-hours.", "These runs were for 4 cuts of its faces together."]}}